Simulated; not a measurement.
{"formula": "Ca2Al2O5", "space_group": "Fmmm", "property": "point defect", "of": {"defect": "La on Ca's site"}, "method": {"name": "HSE06 supercell at one k-point, with the atoms held where r²SCAN left them after a search in PBEsol, and corrected for its size", "program": "VASP 6.6.1, with our DFT code for the band gap and the permittivities, and pydefect 0.10.1 for the correction"}, "notes": ["Charges from +1 to −1 were calculated, in a supercell of 90 atoms whose images lie 11.0 Å apart. There, at one mean-value k-point, away from Γ, VASP relaxed eleven defect structures with PBEsol, and then, with r²SCAN, the best at each charge that the defect held. A relaxation stops, often at its first step in the second functional, once it is predicted to gain under 4 meV more in the first or 8 meV in the second, and that gain is counted. One that runs out of steps may have up to 50 meV left. The size correction (after Kumagai and Oba) uses a static permittivity of 9.8 to 11.7 by axis.", "This La has its usual valence at a charge of +1, so at −1 the last electrons may be trapped on the host's atoms beside it. Only the nearest neighbours are listed, so longer bonds may be left out.", "The remaining notes are on the crystal's structure and ground state.", "The crystal lies 28 meV per atom above another structure of this formula, a measured one (COD 9002389) in space group Ima2.", "The gap in r²SCAN is typically 20 to 30% too narrow, by our tests."], "caution": "Some of these results are doubtful; see the notes after them.", "structure": {"cell": {"a": 7.439, "b": 7.616, "c": 14.447}, "sites": [["Ca", "16m", 0, 0.227, 0.1437], ["Al", "8d", 0.25, 0, 0.25], ["Al", "8g", 0.3232, 0, 0], ["O", "8f", 0.25, 0.25, 0.25], ["O", "8h", 0, 0.3356, 0], ["O", "8i", 0, 0, 0.2619], ["O", "16n", 0.2185, 0, 0.1082]], "relaxed_in": "r²SCAN", "starting_structure": "a calculated one from the Alexandria database"}, "values": {"host_band_gap_eV": 5.16, "stable_charges": null, "transition_levels": [{"charges": "+1/-1", "above_valence_band_eV": null, "below_conduction_band_eV": null}]}, "ground_state": {"method": "r²SCAN", "program": "our DFT code", "energy_above_hull_meV_per_atom": 28, "magnetic_order": "none"}, "notes_on_the_results": {"notes": ["VASP then ran HSE06 on two of the defect's structures and on the perfect cell, with the atoms held. Those are the states that were stable in r²SCAN or might become so, with any other spin that lay lowest in PBEsol but that neither of the two could hold, and the hybrid hasn't tested any other charge. The valence-band top is the perfect cell's highest level, moved by r²SCAN's step from its k-point to the true top, and the gap of 5.2 eV is HSE06's by our DFT code.", "As the Fermi level rises through the gap, the defect's charge seems to go from +1 to −1. (+1/−1) isn't settled: at a charge of 0, the search for a trapped electron found only one that has at most a quarter of its orbital on any one atom, and whose depth this method can't give. Such a carrier can still be a small polaron that one atom shares with its neighbours. By r²SCAN or r²SCAN+rVV10, with the self-interaction taken out, most that we examined had over two thirds of their orbital on seven atoms. Whatever that state's energy, the charges +1 and −1 cross 4.79 eV above the valence-band top and 0.37 eV below the conduction-band bottom, so the donor level is at least that deep. The charge of −1 may not be stable at all, since the state at a charge of 0 may lie lower.", "Counting from the valence-band top, the study from r²SCAN's energies, in the same gap, has (+1/−1) unsettled at 4.78 eV. Not all of that study's levels are settled.", "At a charge of +1, it has 7 O at 2.29 to 2.53 Å, where Ca had 7 O at 2.23 to 2.49 Å. At a charge of −1, it has 8 O at 2.27 to 2.66 Å, where Ca had 7 O at 2.23 to 2.49 Å.", "Where La has a partly filled d or f shell, its levels are less sure, since its structures and spins come from semilocal functionals, and a hybrid too can misplace such a shell. At a charge of −1 the extra electrons spread widely from each of the search's usual starting structures that settled in PBEsol, whose conduction band lies too low. So four distorted starting structures were relaxed again at a k-point where that band lies 0.37 eV higher. The lowest structure that kept those electrons localised was relaxed in r²SCAN at the usual k-point, and kept them there too.", "HSE06 often makes so wide a gap too narrow, by a few tenths of an eV or, in the widest, by over 2 eV, so levels may lie further from one edge or both than is given, and one just inside the true gap may be missed."], "on_the_method": {"known_error": "Twenty donors' levels were 0.13 eV from measured ones on average, but the eight deeper than 0.1 eV were 0.3 off and the worst 1.2."}}, "run_times": {"this_property": ["Our DFT code, r²SCAN single point (18 atoms, 45 k-points): 8 s on 4 vCPUs (AMD EPYC).", "Our DFT code, HSE06 single point (18 atoms, 32 k-points): 25 s on 16 vCPUs (AMD EPYC).", "Our DFT code, r²SCAN single point with band energies (18 atoms, 96 k-points, bands at 4 k-points): 15 s on 4 vCPUs (AMD EPYC).", "Our DFT code, r²SCAN DFPT Γ-point phonons, permittivity and Born charges with their ground state (18 atoms, 45 k-points, further k-points of its own for the field's response): 24 s on 16 vCPUs (AMD EPYC).", "pydefect, finite-size charge corrections, 19 runs: 2 to 3 s each on 4 vCPUs, summing to 44 s.", "Its runs, timed or not, include those on the perfect crystal, and the semilocal search for the defect's structures."]}}